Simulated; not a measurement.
{"formula": "Ge2Sb2Te5", "space_group": "P-3m1", "property": "Seebeck coefficient against doping and temperature", "of": {"carriers": "electrons"}, "method": {"name": "Boltzmann equation at a constant relaxation time, on HSE06's bands with spin–orbit coupling, as our own script fitted them to its levels and r²SCAN's", "program": "The DFT code and BoltzTraP2 26.3.1", "known_error": "In our tests on five undoped semimetals at 300 K, it had the wrong sign in two, and missed the measured coefficients by 8 to 79 μV/K, while it gave another, Fe₂VAl, a false gap of about 1 eV. In later tests with the DFT code on ScAs and WSi₂, whose bands overlap by over 1 eV, it had the right signs, and missed their small coefficients by up to 7 μV/K. In our tests on 16 doped crystals with gaps under 1 eV in r²SCAN, it missed 66 measured coefficients by 20 μV/K in the median, and nine in ten by under 70. Our checks add no k-points between the lines that a note describes, so a value can occasionally be off by several times what they show, above all where many bands cross near an edge, as in a supercell."}, "notes": ["The undoped values hang on the gap, and the coefficient above all on the assumption that electrons and holes have the same relaxation time. At 300 K they hold only for a perfect crystal, since a real one's defects can outnumber so few carriers.", "Each mass is that of one parabolic band with as many electrons and the same conductivity or Seebeck coefficient. Those are of the electrons alone, and count the undoped crystal's own among them.", "The values without an axis are for grains of all orientations side by side.", "While one sign of carrier conducts, the coefficient depends on how the relaxation time changes with energy, and not on its length. The second set of values has scattering in proportion to the density of states, which in doped crystals missed measurements by more, nearly always falling short, and sometimes had the wrong sign.", "Doping only moves the Fermi level in the static crystal's bands, which is crude at 10²¹ per cm³. Phonon drag and polarons are left out, and whether the crystal can be so doped or so heated isn't calculated.", "The remaining notes are on the crystal's structure and ground state.", "A crystal with this formula and space group has been made, but this one began from another, predicted structure, and needn't have the same arrangement of atoms.", "Without spin–orbit coupling, a narrow gap in r²SCAN+rVV10 of a compound of Sb, Te, Hg or Tl can be too wide as well as too narrow.", "With spin–orbit coupling a gap in r²SCAN+rVV10 is usually too narrow, so it needn't be nearer the real one than the gap without."], "caution": "Some of these results are doubtful; see the notes after them.", "structure": {"cell": {"a": 4.246, "c": 17.214}, "sites": [["Ge", "2d", "1/3", "2/3", 0.0993], ["Sb", "2c", 0, 0, 0.3134], ["Te", "1a", 0, 0, 0], ["Te", "2d", "1/3", "2/3", 0.4126], ["Te", "2d", "1/3", "2/3", 0.8038]], "relaxed_in": "r²SCAN+rVV10", "starting_structure": "a calculated one from the Materials Project"}, "values": {"net_doping_per_cm3": [1e+18, 1e+19, 1e+20, 1e+21], "seebeck_coefficient_microvolt_per_K": {"300 K": [-315, -174, -74, -64], "600 K": [-90, -282, -156, -108], "900 K": [47, -150, -236, -139]}, "seebeck_coefficient_with_scattering_by_density_of_states_microvolt_per_K": {"300 K": [-188, -37, -44, 2], "600 K": [-3, -134, -61, 1], "900 K": [36, -49, -85, -11]}, "seebeck_coefficient_by_axis_microvolt_per_K": {"a": {"300 K": [-314, -173, -73, -58], "600 K": [-102, -279, -149, -97], "900 K": [27, -158, -222, -126]}, "c": {"300 K": [-331, -182, -98, -95], "600 K": [79, -338, -247, null], "900 K": [null, null, -352, null]}}, "conductivity_over_relaxation_time_1e18_per_ohm_m_s": {"300 K": [0.15, 1.2, 7.9, 77], "600 K": [0.24, 0.95, 7.9, 73], "900 K": [1.3, 1.5, 7.7, 67]}, "conductivity_over_relaxation_time_by_axis_1e18_per_ohm_m_s": {"a": {"300 K": [0.22, 1.7, 11, 95], "600 K": [0.33, 1.3, 11, 88], "900 K": [1.7, 2.0, 10, 80]}, "c": {"300 K": [0.019, 0.16, 1.2, 41], "600 K": [0.048, 0.16, 1.7, null], "900 K": [0.5, 0.47, 2.5, null]}}, "undoped_seebeck_coefficient_microvolt_per_K": {"300 K": 126, "600 K": 111, "900 K": 72}, "undoped_seebeck_coefficient_with_scattering_by_density_of_states_microvolt_per_K": {"300 K": 210, "600 K": 103, "900 K": 46}, "undoped_seebeck_coefficient_by_axis_microvolt_per_K": {"a": {"300 K": 127, "600 K": 94, "900 K": 51}, "c": {"300 K": 87, "600 K": 321, "900 K": 215}}, "undoped_conductivity_over_relaxation_time_1e18_per_ohm_m_s": {"300 K": 0.0055, "600 K": 0.24, "900 K": 1.3}, "undoped_conductivity_over_relaxation_time_by_axis_1e18_per_ohm_m_s": {"a": {"300 K": 0.0079, "600 K": 0.33, "900 K": 1.7}, "c": {"300 K": 0.00063, "600 K": 0.054, "900 K": 0.51}}, "undoped_carriers_of_each_sign_per_cm3": {"300 K": 1.3e+16, "600 K": 9.3e+17, "900 K": 6.8e+18}, "fermi_level_above_the_conduction_band_bottom_eV": {"300 K": [-0.02, 0.05, 0.18, 0.45], "600 K": [-0.11, -0.01, 0.15, 0.42], "900 K": [-0.12, -0.08, 0.11, 0.39]}, "conductivity_mass_in_electron_masses": {"300 K": [0.18, 0.24, 0.36, 0.37], "600 K": [0.29, 0.3, 0.36, 0.39], "900 K": [0.34, 0.34, 0.37, 0.42]}, "seebeck_mass_in_electron_masses": {"300 K": [0.25, 0.35, 0.55, 2.2], "600 K": [0.46, 0.49, 0.7, 2.0], "900 K": [0.76, 0.77, 0.97, 1.8]}, "highest_power_factor_over_relaxation_time_1e10_W_per_m_K2_s": {"300 K": 32, "600 K": 85, "900 K": 130}, "doping_at_that_power_factor_per_cm3": {"300 K": 1e+21, "600 K": 1e+21, "900 K": 1e+21}, "seebeck_coefficient_at_that_power_factor_microvolt_per_K": {"300 K": -64, "600 K": -108, "900 K": -139}, "with_a_coefficient_of_at_least_100_microvolt_per_K": {"highest_power_factor_over_relaxation_time_1e10_W_per_m_K2_s": {"300 K": 4.3}, "doping_at_that_power_factor_per_cm3": {"300 K": 5e+19}, "seebeck_coefficient_at_that_power_factor_microvolt_per_K": {"300 K": -101}}, "gap_of_these_bands_eV": 0.25}, "ground_state": {"method": "r²SCAN+rVV10", "program": "dft", "energy_above_hull_meV_per_atom": 17, "magnetic_order": "none"}, "notes_on_the_results": {"notes": ["The bands are r²SCAN's, corrected by a fit to HSE06's own levels at 46 k-points. Near the edges the fit misses a point that is left out of it by about 9 meV, on average.", "The bands have a gap of 0.25 eV, against a gap of 0.04 eV in r²SCAN with spin–orbit coupling. HSE06 was made self-consistent on a thin k-mesh, which can widen a narrow gap by about 0.05 eV.", "The sums count the calculated bands' states within 1.2 eV of the band edges, with BoltzTraP2's limit on the Fermi function's argument (fd._FD_XMAX) set to 60. For the second set, our script finds the mean squared velocity at each energy in bins of 0.005 meV, on up to eight randomly shifted k-meshes.", "BoltzTraP2 interpolated the bands from 1,547 k-points that symmetry leaves distinct, and misses further points near the edges by about 1 meV. The crystal's lattice planes lie up to 17.2 Å apart, so each k-point near a band edge was put on a line of 16 across the zone, at right angles to those planes. As a check, the sums were repeated with lines of half as many, and with a Fourier series that is smoother from one line to the next, and on a coarser mesh of the interpolated bands, each time with other random shifts. That changes the given tables of Seebeck coefficients and conductivities by 5% or less, with a coefficient's size taken as at least 86 μV/K and at most 500. Any that it changes by over 5%, or doesn't give, is null, as is an axis's coefficient wherever its conductivity is. So is any mass or power factor that rests on one, or itself changes by over 10%, or whose best doping isn't settled.", "The undoped crystal's own electrons and holes change the coefficient by 10 μV/K or more up to 10¹⁹ per cm³ at 600 K and up to 10¹⁹ at 900 K, and the second set's often at heavier doping and lower temperature too. Those values, of which some even have their sign reversed, hang on the gap, and on giving electrons and holes the same relaxation time.", "The highest power factor is sought among the dopings of 10¹⁷ to 10²¹ per cm³ that give the coefficient the carriers' own sign, and leave the Fermi level within 0.5 eV of the gap. At 300, 600 and 900 K it is still rising at one of those limits. At 300 K its coefficient is under 100 μV/K in size, so the carriers' own conduction of heat would leave a poor thermoelectric."]}, "run_times": {"this_property": ["r²SCAN single point, 2 runs (9 atoms): 8 s (36 k-points) and 10 s (225 k-points) on 4 vCPUs (AMD EPYC).", "r²SCAN single point with band energies (9 atoms, 144 k-points, bands at 95 k-points): 9 s on 16 vCPUs (AMD EPYC).", "r²SCAN single point with band energies, 4 runs (9 atoms, 144 k-points): from 9 s (bands at 15 k-points) to 13 s (bands at 60 k-points) on 4 vCPUs (AMD EPYC), summing to 40 s.", "r²SCAN+SOC single point with band energies, 22 runs (9 atoms, 98 k-points): from 10 s (bands at 4 k-points) to 1.9 min (bands at 98 k-points) on 16 vCPUs, summing to 20 min.", "Gaussian-process model of a hybrid's correction to the bands, 4 runs: 1 to 2 s each on 4 vCPUs (AMD EPYC), summing to 5 s.", "HSE06+SOC single point with band energies, 3 runs (9 atoms, 16 k-points, light settings): from 89 s (bands at 12 k-points) to 2.7 min (bands at 18 k-points) on 16 vCPUs (AMD EPYC), summing to 6.2 min.", "BoltzTraP2, band interpolation and Boltzmann transport, 4 runs (9 atoms, 10 bands): from 57 s (783 irreducible k-points) to 88 s (1,547 irreducible k-points) on 4 vCPUs (AMD EPYC), summing to 4.8 min.", "Together these used 7.3 vCPU-hours."]}}